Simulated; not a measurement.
{"formula": "Ba2MgMoO6", "space_group": "Fm-3m", "property": "point defect", "of": {"defect": "Al on Mg's site"}, "method": {"name": "r²SCAN supercell at one k-point, searched from several starting structures in PBEsol, corrected for its size, and set against HSE06's band edges", "program": "VASP 6.6.1, with our DFT code for the band edges and the permittivity, and pydefect 0.10.1 for the correction"}, "notes": ["Charges from +1 to −1 were calculated, in a supercell of 60 atoms whose images lie 9.9 Å apart. There, at one mean-value k-point, away from Γ, VASP relaxed nine defect structures with PBEsol, and then, with r²SCAN, the best at each charge that the defect held. A relaxation stops, often at its first step in the second functional, once it is predicted to gain under 4 meV more in the first or 8 meV in the second, and that gain is counted. One that runs out of steps may have up to 50 meV left. The size correction (after Kumagai and Oba) uses a static permittivity of 23.", "Only the nearest neighbours are listed, so longer bonds may be left out. In such a compound of Mo, HSE06's gap may be too wide as well as too narrow, and the levels' depths err with it. The edges' error also passes into the formation energies of charged states, and of those with a shallow or localised carrier.", "The remaining notes are on the crystal's structure and ground state.", "The gap in r²SCAN is typically 20 to 30% too narrow, by our tests."], "caution": "Some of these results are doubtful; see the notes after them.", "structure": {"cell": {"a": 8.098}, "sites": [["Ba", "8c", 0.25, 0.25, 0.25], ["Mg", "4a", 0, 0, 0], ["Mo", "4b", 0.5, 0.5, 0.5], ["O", "24e", 0.2618, 0, 0]], "relaxed_in": "r²SCAN", "starting_structure": "a calculated one from the Materials Cloud three-dimensional crystals database, as copied in the data set Massive Atomic Diversity"}, "values": {"host_band_gap_eV": 3.46, "stable_charges": [1], "further_charges_may_be_stable": true, "transition_levels": [], "formation_energy_with_fermi_level_at_valence_band_top_eV": {"+1": -2.53}, "formation_energy_with_fermi_level_in_mid_gap_eV": -0.8, "growth_for_these_energies": {"favours_the_defect": "most", "chemical_potentials_from_elements_at_0_K_eV": {"Al": -3.33, "Mg": -2.71}, "in_equilibrium_with": ["solid Ba₂MoO₅ (structure by analogy)", "solid BaAl₂O₄ from the Materials Project", "solid BaMoO₃ from the Materials Project"]}}, "ground_state": {"method": "r²SCAN", "program": "our DFT code", "energy_above_hull_meV_per_atom": 0, "magnetic_order": "none"}, "notes_on_the_results": {"notes": ["Aligned by the mean electrostatic potential, HSE06's valence-band top lies 0.75 eV below r²SCAN's, and its conduction-band bottom 0.24 eV above r²SCAN's, whose gap is 2.47 eV with the supercell's settings. Unless it is said below, a deep level stays put while those edges move, so its depth changes by that edge's shift.", "It isn't known whether the defect can turn negative.", "At a charge of +1, it has 6 O at 2.01 Å, where Mg had 6 O at 2.12 Å. At a charge of 0 the defect has the localised electron. 69% of its orbital is on one Mo, with 21% in all on three O nearby. The Mo's 6 bonds to O, of 1.91 to 2.03 Å, lengthen by between 0.00 and 0.11 Å.", "The following capture's numbers are only for information, and aren't settled, since the energy of one of its two charges isn't. At a charge of 0 the defect can capture a hole from the valence-band top, which frees 3.04 eV. The atoms then move, by 1.6 amu^½ Å in mass-weighted distance, and give 0.76 eV to phonons, so the emission peaks at 2.28 eV. Of that relaxation, 0.31 eV is the correction for the cell's size, mostly for the ions' polarisation beyond it. The motion and its forces are only those within the cell. By the forces that set off that motion, the phonons' mean energy is 74 meV, and so the Huang–Rhys factor is 10. That makes the band 0.56 eV wide at half its height in the cold, and 0.59 eV at 300 K. The two states' parabolas cross 1.7 eV up, which is the classical barrier to capture without light. Any error in HSE06's gap passes into these energies.", "At a charge of −1 the extra electrons spread widely from each of the search's usual starting structures that settled in PBEsol, whose conduction band lies too low. So three distorted starting structures were relaxed again at a k-point where that band lies 0.06 eV higher. None gave a settled structure with those electrons localised in the gap. A DX centre isn't ruled out.", "An electron traps itself beside it by 0.41 eV, and in the perfect crystal by 0.27 eV, so the defect hardly binds it, and the energy and levels at a charge of 0 aren't counted.", "These numbers aren't settled, and are only for information. With the Fermi level at the valence-band top, the formation energy came out at 0.51 eV at a charge of 0. A localised carrier's energy is from an orbital of the distorted cell without it, and moves with its band edge from r²SCAN to HSE06. Counted from the valence-band top, the runs put the level (+1/0) at 3.04 eV.", "O₂ is taken as no richer than at 1000 K and 1 bar, and all else is at 0 K. With the Fermi level less than 2.53 eV above the valence-band top its energy is below zero, so it would form until it had pushed the Fermi level back."], "on_the_method": {"known_error": "Twenty donors' levels were 0.15 eV from measured ones on average, but the seven deeper than 0.1 eV were 0.4 off and the worst 1.4; formation energies were 0.5 eV off for Schottky and Frenkel pairs, nearly all in halides, and a like calculation of neutral oxygen vacancies was 0.8 eV off."}}, "run_times": {"this_property": ["Our DFT code, r²SCAN single point (10 atoms, 4×4×4 k-mesh): 5 s on 4 vCPUs (AMD EPYC).", "Our DFT code, HSE06 single point (10 atoms, 4×4×4 k-mesh): 8 s on 16 vCPUs (AMD EPYC).", "Our DFT code, r²SCAN single point with band energies (10 atoms, 5×5×5 k-mesh, bands at 4 k-points): 6 s on 4 vCPUs (Intel Xeon).", "Our DFT code, r²SCAN DFPT Γ-point phonons, permittivity and Born charges with their ground state (10 atoms, 5×5×5 k-mesh, further k-points of its own for the field's response): 22 s on 16 vCPUs (Intel Xeon).", "pydefect, finite-size charge corrections, 13 runs: 2 to 3 s each on 4 vCPUs, summing to 29 s.", "Its runs, timed or not, include those on the perfect crystal, and any on an element, but not those behind its hull of competing phases."]}}